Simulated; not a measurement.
{"formula": "Hf3CrB7", "space_group": "Cmcm", "property": "electric field gradients and quadrupole couplings", "method": {"name": "r²SCAN", "program": "dft", "known_error": "In our tests on 74 crystals, none a known magnet or with a U, 83 quadrupole couplings lay typically 10% from the measured ones, but small ones can be far off, and in four salts with nearly degenerate d orbitals Fe's Mössbauer splittings were mostly 1.6 to 3 times too large."}, "notes": ["The gradients are for atoms at rest. Vzz is the tensor's principal value of largest size. A coupling is the size of eQVzz/h, for the isotope's tabulated quadrupole moment Q (Stone, IAEA, INDC(NDS)-0833, 2021). A site's number counts its element's sites in the structure's order.", "Spin–orbit coupling is left out, which can move the gradients at and beside Hf. In our tests it moved some heavy elements' by next to nothing, and Bi's in Bi₂Se₃ by over half.", "The gradients are those of the magnetic state, whose order, uneven filling of the orbitals or slight distortion can give a site a gradient or an asymmetry that the structure's symmetry forbids. Where it makes a site's atoms differ, the largest is given. An NQR line leaves out the hyperfine field of that order, which would split it.", "The remaining notes are on the crystal's structure and ground state.", "r²SCAN puts the magnetic metals Cr, Fe and Co too low in energy beside many of their compounds, so one that has been made can seem unstable, most of all where that element is among its competing phases.", "r²SCAN can give a metal moments that are too large, or that the real one lacks, and can choose the wrong order."], "caution": "Some of these results are doubtful; see the notes after them.", "structure": {"cell": {"a": 3.26, "b": 14.777, "c": 8.944}, "sites": [["Hf", "4c", 0, 0.2471, 0.25], ["Hf", "8f", 0, 0.1069, 0.555], ["Cr", "4c", 0, 0.0479, 0.25], ["B", "4c", 0, 0.4422, 0.25], ["B", "8f", 0, 0.2732, 0.5322], ["B", "8f", 0, 0.3675, 0.6518], ["B", "8f", 0, 0.4835, 0.5933]], "relaxed_in": "r²SCAN", "starting_structure": "a calculated one from the Alexandria database"}, "values": {"sites": {"Hf1": {"Vzz_1e21_V_per_m2": -4.76, "asymmetry": 0.1, "isotope": "177Hf", "quadrupole_coupling_size_MHz": 388, "highest_NQR_line_MHz": 83.0}, "Hf2": {"Vzz_1e21_V_per_m2": -2.76, "asymmetry": 0.3, "isotope": "177Hf", "quadrupole_coupling_size_MHz": 225, "highest_NQR_line_MHz": 47.8}, "Cr": {"Vzz_1e21_V_per_m2": 1.35, "asymmetry": 0.68, "isotope": "53Cr", "quadrupole_coupling_size_MHz": 4.91, "highest_NQR_line_MHz": 2.63}, "B1": {"Vzz_1e21_V_per_m2": -0.02}, "B2": {"Vzz_1e21_V_per_m2": -0.35, "asymmetry": 0.83, "Vzz_axis": "at 17° to its shortest bond (to B)", "isotope": "11B", "quadrupole_coupling_size_MHz": 0.344, "highest_NQR_line_MHz": 0.19}, "B3": {"Vzz_1e21_V_per_m2": -0.36, "asymmetry": 0.31, "Vzz_axis": "towards a neighbouring B", "isotope": "11B", "quadrupole_coupling_size_MHz": 0.357, "highest_NQR_line_MHz": 0.182}, "B4": {"Vzz_1e21_V_per_m2": -0.38, "asymmetry": 0.75, "Vzz_axis": "towards a neighbouring B", "isotope": "11B", "quadrupole_coupling_size_MHz": 0.369, "highest_NQR_line_MHz": 0.201}}}, "ground_state": {"method": "r²SCAN", "program": "dft", "energy_above_hull_meV_per_atom": 53, "magnetic_order": "antiferromagnetic"}, "notes_on_the_results": {"notes": ["At B1, a coarser mesh of k-points changes the gradient by 33%.", "By Löwdin's projections, B2's p orbital along the axis of Vzz holds 0.87 electrons, and the two across it 0.87 each on average; B3's p orbital along the axis of Vzz holds 0.87 electrons, and the two across it 0.87 each on average; B4's p orbital along the axis of Vzz holds 0.87 electrons, and the two across it 0.88 each on average. These counts move charge from anions to cations, so they compare only between sites with like neighbours, and to about 0.03 electron. In our tests an imbalance of under 0.2 electron followed the gradient poorly.", "At Hf1, Hf2 and Cr, a coarser mesh of k-points may change the gradient by up to a quarter, or by 0.04 × 10²¹ V/m² where it is small.", "At B1 the asymmetry comes out as 0.29, with Vzz along a, and 11B's coupling and highest NQR line as 0.017 and 0.008 MHz. Only Vzz is given as a value, and it shows only that the gradient is near zero, since in a metal so small a one may be mostly the k-mesh's noise.", "Where the asymmetry is near 1, Vzz's sign and axis say little."]}, "run_times": {"this_property": ["r²SCAN single point with electric field gradients, 2 runs (44 atoms, spin-polarised): 86 s (144 k-points) and 2.1 min (240 k-points) on 16 vCPUs (Intel Xeon).", "r²SCAN single point (44 atoms, 240 k-points, spin-polarised): 2.2 min on 16 vCPUs (Intel Xeon).", "Together these used 92 vCPU-minutes."]}}